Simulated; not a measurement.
{"formula": "PbSnTe2", "space_group": "R3m", "property": "point defect", "of": {"defect": "Bi on Pb's site"}, "method": {"name": "HSE06 supercell at one k-point, with the atoms held where r²SCAN+rVV10 left them after a search in PBEsol, and corrected for its size", "program": "VASP 6.6.1, with our DFT code for the band gap and the permittivities, our DFT code for the step to the valence-band top, and pydefect 0.10.1 for the correction", "known_error": "Twenty donors' levels were 0.13 eV from measured ones on average, but the eight deeper than 0.1 eV were 0.3 off and the worst 1.2. Any check of this hybrid's levels against measurement, here or in the notes, used r²SCAN's step from the supercell's highest filled level to the valence-band top. None was repeated with the hybrid's own step, which is used here. That step is calculated in our DFT code, and is taken to be the same in VASP."}, "notes": ["Charges from +1 to −1 were calculated, in a supercell of 48 atoms whose images lie 12.2 Å apart. There, at one mean-value k-point, away from Γ, VASP relaxed eleven defect structures with PBEsol, and then, with r²SCAN+rVV10, the best at each charge that the defect held. A relaxation stops, often at its first step in the second functional, once it is predicted to gain under 4 meV more in the first or 8 meV in the second, and that gain is counted. One that runs out of steps may have up to 50 meV left. The size correction (after Kumagai and Oba) uses a static permittivity of 37 to 45 by axis.", "Spin–orbit coupling is left out, and could move a level in the 6p shell of Bi by half an eV or more, though hardly one in its 6s shell.", "Only the nearest neighbours are listed, so longer bonds may be left out.", "The remaining notes are on the crystal's structure and ground state.", "Without spin–orbit coupling, the gap in r²SCAN+rVV10 of a compound of Pb, Bi or Po can be far wider than the real one, as it is in PbTe and Bi₂Te₃.", "With spin–orbit coupling a gap in r²SCAN+rVV10 is usually too narrow, so it needn't be nearer the real one than the gap without."], "caution": "Some of these results are doubtful; see the notes after them.", "structure": {"cell": {"a": 4.42, "c": 24.235}, "sites": [["Pb", "3a", 0, 0, 0], ["Sn", "3a", 0, 0, 0.172], ["Te", "3a", 0, 0, 0.5937], ["Te", "3a", 0, 0, 0.7713]], "relaxed_in": "r²SCAN+rVV10", "starting_structure": "a calculated one from the Alexandria database"}, "values": {"host_band_gap_eV": 0.53, "stable_charges": [1, -1], "further_charges_may_be_stable": true, "transition_levels": [{"charges": "+1/-1", "above_valence_band_eV": 0.07, "below_conduction_band_eV": 0.46}]}, "ground_state": {"method": "r²SCAN+rVV10", "program": "our DFT code", "energy_above_hull_meV_per_atom": 58, "magnetic_order": "none"}, "notes_on_the_results": {"notes": ["VASP then ran HSE06 on two of the defect's structures and on the perfect cell, with the atoms held. Those are the states that were stable in r²SCAN or might become so, and the hybrid hasn't tested any other charge. The valence-band top is the perfect cell's highest level, moved by HSE06's own step from its k-point to the true top, and the gap of 0.5 eV is HSE06's by our DFT code. Spin–orbit coupling is left out, and may narrow that gap by up to about 1 eV. The step from the perfect cell's highest filled level to the valence-band top is 0.08 eV, by two HSE06 runs in our DFT code on r²SCAN+rVV10's structures: the perfect supercell at its one k-point, and the crystal's own cell on a k-mesh. Having only one k-point shifts that level, usually downwards through the exact exchange, and counting the step from it cancels that error.", "As the Fermi level rises through the gap, the defect's charge goes from +1 to −1. (+1/−1) lies 0.07 eV above the valence-band top and 0.46 eV below the conduction-band bottom. It takes more than one electron at once, but there the charge 0 lies 0.06 eV higher by a hydrogen-like estimate, so near that a negative U isn't shown.", "Counting from the valence-band top, the study from r²SCAN+rVV10's energies, in the same gap, has (+1/−1) at 0.09 eV.", "At a charge of +1, it has 6 Te at 2.99 to 3.74 Å, where Pb had 6 Te at 3.10 to 3.60 Å. At a charge of −1, it has 4 Te at 3.06 to 3.28 Å and 2 Pb at 3.28 to 3.67 Å, where Pb had 6 Te at 3.10 to 3.60 Å (of which 2 Te are now 3.92 to 4.13 Å away), and lies 0.9 Å off the site.", "The level (+1/−1) lies so near the valence-band top that the charge +1 may not be stable.", "The remaining notes are on the crystal's structure and ground state.", "Another structure of this formula, one from the Materials Project in space group R-3m, lies 53 meV per atom below the crystal."]}, "run_times": {"this_property": ["Our DFT code, r²SCAN single point, 2 runs (4 atoms): 5 s (75 k-points) and 8 s (338 k-points) on 4 vCPUs (AMD EPYC).", "Our DFT code, r²SCAN single point with band energies, 5 runs (4 atoms, 196 k-points): from 5 s (bands at 4 k-points) to 13 s (bands at 99 k-points) on 4 vCPUs (AMD EPYC), summing to 41 s.", "Our DFT code, HSE06 single point with band energies (4 atoms, 108 k-points, bands at 9 k-points): 86 s on 16 vCPUs (AMD EPYC).", "Our DFT code, r²SCAN DFPT Γ-point phonons, permittivity and Born charges with their ground state (4 atoms, 196 k-points, 784-point k-mesh for the density and further k-points of its own for the field's response): 44 s on 16 vCPUs (AMD EPYC).", "pydefect, finite-size charge corrections, 12 runs: 2 to 3 s each on 4 vCPUs, summing to 27 s.", "Our DFT code, HSE06 single point of the perfect supercell for the step to the valence-band top (48 atoms, 1 k-point): 64 s on 16 vCPUs (Intel Xeon).", "Our DFT code, HSE06 single point with band edges for the step to the valence-band top (4 atoms, 147 k-points): 66 s on 16 vCPUs (Intel Xeon).", "Its runs, timed or not, include those on the perfect crystal, and the semilocal search for the defect's structures."]}}